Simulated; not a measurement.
{"formula": "CaInBr3", "space_group": "Cmcm", "property": "large polarons", "method": {"name": "r²SCAN+rVV10, by Fröhlich's model and Feynman's solution of it, from the band masses, the Born charges and the vibrations at Γ, with the response to a field in r²SCAN", "program": "dft", "known_error": "In our tests on six simple semiconductors and halides, the electrons' coupling lay within 20% of the value that follows from measurements in five (listed by Devreese, arXiv:cond-mat/0004497) and was half of it in CuCl (whose measured phonon we took from memory), and holes, edges of d or f bands and compounds of Pb, Bi or Po weren't tested."}, "notes": ["Spin–orbit coupling is left out. Where an edge is made of the levels of In or Br, other than s levels, it can change that carrier's mass severalfold, and the other values change with the mass.", "Masses are in electron masses, at the polar phonons' energy from each band edge, and α is the Fröhlich coupling. The model leaves out short-range forces, which can trap a carrier whatever its α.", "Here k is in the reciprocal vectors of the cell that is given.", "The remaining notes are on the crystal's structure and ground state.", "The gap of a halide in r²SCAN+rVV10 is typically 25 to 35% too narrow, by our tests."], "caution": "Some of these results are doubtful; see the notes after them.", "values": {"electron_frohlich_coupling": null, "electron_polaron_binding_meV": null, "electron_polaron_mass_m_e": null, "hole_frohlich_coupling": null, "hole_polaron_binding_meV": null, "hole_polaron_mass_m_e": null, "mean_longitudinal_polar_phonon_meV": null}, "structure": {"cell": {"a": 4.223, "b": 13.864, "c": 10.828}, "sites": [["Ca", "4a", 0, 0, 0], ["In", "4c", 0, 0.2601, 0.25], ["Br", "4c", 0, 0.9328, 0.25], ["Br", "8f", 0, 0.3626, 0.5469]], "relaxed_in": "r²SCAN+rVV10", "starting_structure": "a calculated one from the Materials Project"}, "ground_state": {"method": "r²SCAN+rVV10", "program": "dft", "energy_above_hull_meV_per_atom": 0, "magnetic_order": "none"}, "notes_on_the_results": {"notes": ["A polar vibration is so soft that the coupling depends on small errors in the forces. The lowest polar one lies at 28 cm⁻¹, and its kinetic energy is 59% In and 38% Br. Adding (2.5 meV)² to the square of each vibration's energy changes the coupling by more than our limit of 8%.", "ε∞ is 4.05 and ε₀ is 18.1, and 1/ε∞ − 1/ε₀, as a mean over directions, is 0.188. The longitudinal polar modes that screen most lie between 6 and 30 meV. One mean stands for them only roughly. Of all this, only ε∞ counts as a value.", "Electrons, at the zone-boundary point k = (0, 1, 0): the conductivity mass is 0.48, and α uses ⟨√m⟩² = 0.48. Summed over the polar modes, α is 4.14, and with a mean phonon of 15 meV the length √(ħ/2mω) is 22.9 Å. The polaron is bound by 66.1 meV, and its mass is 1.3. None of these numbers for the electrons counts as a value, since they rest on that soft vibration.", "Holes, at Γ: the conductivity mass is 1.4, and α uses ⟨√m⟩² = 1.4. Summed over the polar modes, α is 7.07, and with a mean phonon of 15 meV the length √(ħ/2mω) is 13.2 Å. The polaron is bound by 125 meV, and its mass is 28. The polaron's binding and mass are unsure, since so strongly coupled a carrier may well trap itself and hop, which a large polaron's model doesn't describe. None of these numbers for the holes counts as a value, since they rest on that soft vibration.", "The remaining notes are on the crystal's structure and ground state.", "An estimate puts this formula's other structure higher. It rests on a stored DFT result in the DFT code's r²SCAN, shifted by a fit to the scale of the DFT code's r²SCAN+rVV10. Only the shift depends on a structure that a learned potential relaxed."]}, "run_times": {"this_property": ["r²SCAN+rVV10 finite-difference Γ-point phonons with their ground state (10 atoms, 48 k-points): 37 s on 16 vCPUs (AMD EPYC).", "r²SCAN DFPT permittivity and Born charges with their ground state (10 atoms, 48 k-points, further k-points of its own for the field's response): 11 s on 16 vCPUs (AMD EPYC).", "r²SCAN+rVV10 single point with band energies, 2 runs (10 atoms, 48 k-points, bands at 56 k-points): 8 to 9 s each on 16 vCPUs (AMD EPYC).", "r²SCAN+rVV10 single point with band energies, 2 runs (10 atoms, 48 k-points): 8 s (bands at 5 k-points) and 8 s (bands at 8 k-points) on 4 vCPUs (AMD EPYC).", "Together these used 18 vCPU-minutes."]}}